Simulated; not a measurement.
{"formula": "Yb2RhOsO6", "space_group": "C2/m", "property": "electric field gradients and quadrupole couplings", "method": {"name": "r²SCAN", "program": "dft", "known_error": "These runs use the DFT code's usual PAW data, as the ground state did."}, "notes": ["The gradients are for atoms at rest. Vzz is the tensor's principal value of largest size. A coupling is the size of eQVzz/h, for the isotope's tabulated quadrupole moment Q (Stone, IAEA, INDC(NDS)-0833, 2021). A site's number counts its element's sites in the structure's order.", "Spin–orbit coupling is left out, which can move the gradients at and beside Yb and Os. In our tests it moved some heavy elements' by next to nothing, and Bi's in Bi₂Se₃ by over half.", "We haven't compared a gradient at Os with measurement, so the known error doesn't cover it.", "The gradients are those of the magnetic state, whose order, uneven filling of the orbitals or slight distortion can give a site a gradient or an asymmetry that the structure's symmetry forbids. Where it makes a site's atoms differ, the largest is given. An NQR line leaves out the hyperfine field of that order, which would split it.", "The gradient at Os depends on how its open d shell is filled, which spin–orbit coupling, left out here, can change. In our tests on four salts of Fe with nearly degenerate d orbitals, the splittings were mostly 1.6 to 3 times too large.", "The remaining notes are on the crystal's structure and ground state.", "r²SCAN binds trivalent Yb too weakly, by about 0.6 eV for each Yb atom beyond its usual error, and divalent YbCl₂ by 0.4, in our tests against measurement. It also puts Yb's filled 4f levels too high, which narrows the gap of a compound of divalent Yb or closes it.", "The magnetic orders were compared without spin–orbit coupling, which is strong on Os, and can change which is lowest.", "r²SCAN can give a metal moments that are too large, or that the real one lacks, and can choose the wrong order."], "caution": "Some of these results are doubtful; see the notes after them.", "structure": {"cell": {"a": 9.522, "b": 5.406, "c": 5.506, "beta": 124.41}, "sites": [["Yb", "4i", 0.2502, 0, 0.7245], ["Rh", "2a", 0, 0, 0], ["Os", "2d", 0, 0.5, 0.5], ["O", "4i", 0.2564, 0, 0.1348], ["O", "8j", 0.0732, 0.2489, 0.3308]], "relaxed_in": "r²SCAN", "starting_structure": "a calculated one from the Alexandria database"}, "values": {"sites": {"Yb": {"Vzz_1e21_V_per_m2": null}, "Rh": {"Vzz_1e21_V_per_m2": 1.91, "asymmetry": 0.68}, "Os": {"Vzz_1e21_V_per_m2": 14.2, "asymmetry": 0.62, "Vzz_axis": "along b", "isotope": "189Os", "quadrupole_coupling_size_MHz": 295, "highest_NQR_line_MHz": 157}, "O1": {"Vzz_1e21_V_per_m2": 9.81, "asymmetry": 0.11, "isotope": "17O", "quadrupole_coupling_size_MHz": 6.07, "highest_NQR_line_MHz": 1.82}, "O2": {"Vzz_1e21_V_per_m2": 8.5, "asymmetry": 0.09, "isotope": "17O", "quadrupole_coupling_size_MHz": 5.26, "highest_NQR_line_MHz": 1.58}}}, "ground_state": {"method": "r²SCAN", "program": "dft", "energy_above_hull_meV_per_atom": 146, "magnetic_order": "ferromagnetic"}, "notes_on_the_results": {"notes": ["In 10²¹ V/m², Vzz comes out as −20.5 (asymmetry 0.65) at Yb. That isn't given as a value, since the f shell may be partly filled, and this calculation can't be relied on for which of its orbitals are filled.", "By Löwdin's projections in the DFT code, Os's d orbitals hold 6.05 electrons, and dxy + dx²−y² − (dxz + dyz)/2 − dz² is +0.25, with z along the axis of Vzz. These counts move charge from anions to cations, so they compare only between sites with like neighbours, and to about 0.03 electron. A positive imbalance makes Vzz more positive, but uneven p orbitals, which aren't counted, often outweigh it.", "At Rh, O1 and O2, a coarser mesh of k-points may change the gradient by up to a quarter, or by 0.04 × 10²¹ V/m² where it is small.", "The remaining notes are on the crystal's structure and ground state.", "With an open 4f shell on Yb, the crystal may really have a gap: in our tests r²SCAN left none in NaYbS₂, to which HSE06 gave 2.2 eV."]}, "run_times": {"this_property": ["r²SCAN single point with electric field gradients (10 atoms, 15×15×15 k-mesh, spin-polarised): 2.2 min on 16 vCPUs (Intel Xeon).", "r²SCAN single point with electric field gradients on a coarser k-mesh as a check (10 atoms, 1,536 k-points, spin-polarised): 1.8 min on 16 vCPUs (Intel Xeon).", "r²SCAN single point (10 atoms, 810 k-points, spin-polarised): 65 s on 16 vCPUs (AMD EPYC).", "Together these used 81 vCPU-minutes."]}}